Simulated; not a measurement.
{"formula": "Cu2O(SO4)", "space_group": "Pnnm", "property": "band gap and magnetic moments under pressure", "method": {"name": "r²SCAN, from cells of slightly less and more volume with the shape and atoms relaxed, at 0 K", "program": "dft", "known_error": "In our tests of r²SCAN on nine mostly stiff crystals without moments, the gap's dE/d ln V was on average 1.0 eV from the measured one and its dE/dP 7 meV per GPa, though a soft crystal's error per GPa can be many times that, and those tests say nothing of a magnet's slopes."}, "notes": ["The remaining notes are on the crystal's structure and ground state.", "r²SCAN can choose the wrong magnetic order, or give one to a crystal that really has none."], "caution": "The crystal's structure or ground state is in some doubt; see the notes after the results.", "structure": {"cell": {"a": 8.067, "b": 8.662, "c": 5.895}, "sites": [["Cu", "4e", 0, 0, 0.2331], ["Cu", "4g", 0.3426, 0.1223, 0], ["S", "4g", 0.2838, 0.745, 0], ["O", "4g", 0.1216, 0.0885, 0], ["O", "4g", 0.3783, 0.5939, 0], ["O", "4g", 0.4097, 0.8732, 0], ["O", "8h", 0.1819, 0.7542, 0.2048]], "relaxed_in": "r²SCAN", "starting_structure": "a calculated one from the Alexandria database"}, "values": {"gap_slope_with_pressure_meV_per_GPa": 28.0, "gap_slope_with_log_volume_eV": -1.55, "least_direct_gap_slope_with_log_volume_eV": -1.74, "log_moment_slope_with_log_volume": -0.08, "hydrostatic_bulk_modulus_GPa": 55.2}, "ground_state": {"method": "r²SCAN", "program": "dft", "energy_above_hull_meV_per_atom": 60, "band_gap_eV": 0.72, "magnetic_order": "antiferromagnetic"}, "notes_on_the_results": {"notes": ["With 2% less and more volume (steps of 0.02 in ln V), and the shape and atoms relaxed, in the same magnetic order, the pressure changes by +1.18 and −1.03 GPa, which is a bulk modulus of 55.2 GPa. Each 1% of volume changes a by 0.14%, b by 0.68% and c by 0.18%.", "The r²SCAN gap changes by +30 meV when squeezed and by −32 meV when stretched, so dE/d ln V is −1.55 eV and dE/dP is 28.0 meV per GPa.", "The least direct gap changes by +33 meV when squeezed and by −36 meV when stretched, so its dE/d ln V is −1.74 eV and its dE/dP is 31.5 meV per GPa.", "The integral of the spin density's size, which is 0.19 μB per atom, changes by +0.16% when squeezed and by −0.15% when stretched, so d ln m/d ln V is −0.08.", "The remaining notes are on the crystal's structure and ground state.", "Another structure of this formula, a measured one (COD 9009694) in space group C2/m, lies 42 meV per atom below the crystal.", "Against the structure on which the magnetic orders were first compared, the lowest one's relaxation shifts atoms by up to 0.11 Å.", "Without a U, the gap in r²SCAN of a compound with moments on an open d shell can be several times too narrow."]}, "run_times": {"this_property": ["r²SCAN relaxation in a fixed cell, 7 runs (64 atoms, 60 k-points, spin-polarised): from 2.7 min (3 steps) to 5.6 min (5 steps) on 16 vCPUs (Intel Xeon), summing to 32 min.", "r²SCAN single point with band energies, 3 runs (64 atoms, 60 k-points, spin-polarised): from 74 s (bands at 35 k-points) to 2.2 min (bands at 34 k-points) on 16 vCPUs, summing to 5.7 min.", "Together these used 10 vCPU-hours."]}}